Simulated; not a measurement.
{"formula": "HoIr3B2", "space_group": "P6/mmm", "property": "Bader charges", "method": {"name": "r²SCAN, with Bader's analysis of the density", "program": "our DFT code", "known_error": "In our tests on ten compounds of lanthanides with 4f in the core, our DFT code's charge on the lanthanide was 0.03 to 0.08 e higher than VASP's, and no other element's differed by more."}, "notes": ["A Bader charge is not an oxidation state: in a salt it's usually smaller, and in an alloy it also counts how the atoms share the space.", "Our own script averages the atoms' charges, and gives any maximum of the density on a bond between two like atoms of a non-metal or metalloid to those atoms.", "Electrons between the atoms, as in an electride, count as an atom's unless the density has a maximum there.", "The values leave out spin–orbit coupling.", "The remaining notes are on the crystal's structure and ground state.", "Ho is calculated as trivalent, with its 4f electrons held in the core, so their moment and levels are left out. Its PAW file is pslibrary's, regenerated with an added f projector that was set by agreement with VASP.", "The ground state's values with spin–orbit coupling are our DFT code's without it, plus the changes that VASP finds in r²SCAN, since our DFT code can't add it with our PAW files that hold 4f electrons in the core."], "values": {"mean_charges_e": {"Ho": 1.73, "Ir": -0.61, "B": 0.05}, "mean_basin_volumes_Å3": {"Ho": 14.2, "Ir": 17.2, "B": 6.9}}, "structure": {"cell": {"a": 5.433, "c": 3.117}, "sites": [["Ho", "1a", 0, 0, 0], ["Ir", "3g", 0.5, 0, 0.5], ["B", "2c", "1/3", "2/3", 0]], "relaxed_in": "r²SCAN", "starting_structure": "a calculated one from the Materials Project"}, "ground_state": {"method": "r²SCAN", "program": "our DFT code", "energy_above_hull_meV_per_atom": 3, "magnetic_order_without_4f_moments": "none"}, "run_times": {"this_property": ["Our DFT code, r²SCAN single point with Bader charges (6 atoms, 1,296 k-points): 22 s on 4 vCPUs (AMD EPYC)."]}}